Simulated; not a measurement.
{"formula": "Li2TlSbBr6", "space_group": "R-3", "property": "refractive index and optical absorption", "method": {"name": "r²SCAN+rVV10 by independent particles, moved to HSE06's gap, without excitons, local fields, phonons or spin–orbit coupling", "program": "dft", "known_error": "In our tests on 54 crystals with direct gaps over 1.2 eV, it missed the refractive index measured below the gap by 3% on average, while Abbe numbers were about a quarter too high, and absorption near the edge was often only half the measured."}, "notes": ["The onsets share the error of HSE06's gap. In our tests on ten halides of Tl or Pb, HSE06 without spin–orbit coupling missed the measured gap by 0.3 eV on average, either way.", "In our tests on five halides of Tl or Pb, HSE06's gap with the coupling was 0.4 to 1.0 eV narrower than the measured one.", "The remaining notes are on the crystal's structure and ground state.", "Without spin–orbit coupling, the gap in r²SCAN+rVV10 of a halide of Tl or Pb is typically about 10% too narrow.", "With spin–orbit coupling a gap in r²SCAN+rVV10 is usually too narrow, so it needn't be nearer the real one than the gap without."], "caution": "Some of these results are doubtful; see the notes after them.", "structure": {"cell": {"a": 6.871, "c": 23.375}, "sites": [["Li", "6c", 0, 0, 0.1687], ["Tl", "3a", 0, 0, 0], ["Sb", "3b", 0, 0, 0.5], ["Br", "18f", 0.0056, 0.3421, 0.4332]], "relaxed_in": "r²SCAN+rVV10", "starting_structure": "a calculated one from the Alexandria database"}, "values": {"refractive_index_at_long_wavelengths": 2.11, "electronic_permittivity": 4.46, "refractive_index_at_589_nm": 2.26, "refractive_index_at_589_nm_by_polarisation": {"across c": 2.25, "along c": 2.28}, "birefringence_at_long_wavelengths": 0.023, "birefringence_at_589_nm": 0.029, "abbe_number": 9.2, "onset_of_direct_absorption_at_1_per_μm_eV": 3.06, "onset_above_band_gap_eV": 0.11, "onset_of_direct_absorption_at_10_per_μm_eV": 3.37, "direct_absorption_at_589_nm_per_μm": 0, "efficiency_of_an_ideal_solar_cell_0.5_μm_thick_by_direct_absorption_percent": 4.0}, "ground_state": {"method": "r²SCAN+rVV10", "program": "dft", "energy_above_hull_meV_per_atom": 35, "magnetic_order": "none"}, "notes_on_the_results": {"notes": ["Every transition is moved up by 0.36 eV, which makes the least direct gap 3.00 eV, as in HSE06. The band gap in HSE06 is 2.95 eV, and without phonons nothing is absorbed between the two.", "The transition across r²SCAN+rVV10's least direct gap, at Γ, is allowed: its Kane energy 2|p|²/m is 1.63 eV, as a mean over polarisations (0.00 across c and 4.9 along c). Another strong transition lies only 0.08 eV higher, and isn't counted.", "The polarisations' onsets lie close together: their spread, from where one reaches 1 per μm to where all do, is 0.06 eV.", "Up to 10 eV, the mean ε₂, smoothed by 0.1 eV, has peaks of 5.8 at 3.9 eV, 6.7 at 5.4 eV, 3.3 at 6.8 eV and 4.9 at 9.4 eV.", "Sunlight (AM1.5G) offers 2.1 mA/cm² above the band gap of 2.95 eV, of which a film 500 nm thick on a mirror, with no reflection at its front, absorbs 1.6. With only the radiative loss of a perfect absorber with that gap, a film's efficiency would be 4.0%.", "Spin–orbit coupling, which is left out, narrows the least direct gap by 0.40 eV, and may move the onsets by as much. The Abbe number would be lower, with the edge so near to blue light. A solar cell's efficiency could be far from this one."]}, "run_times": {"this_property": ["HSE06 single point (10 atoms, 32 k-points): 13 s on 16 vCPUs (Intel Xeon).", "r²SCAN+rVV10 single point with independent-particle optics (10 atoms, 4×4×4 k-mesh, 94 bands, k·p interpolation between the k-points): 39 s on 4 vCPUs (Intel Xeon).", "r²SCAN+rVV10 single point with independent-particle optics (10 atoms, 4×4×4 k-mesh, 1 k-point for the optics, 24 empty bands): 40 s on 4 vCPUs (Intel Xeon).", "Together these used 8.7 vCPU-minutes."]}}